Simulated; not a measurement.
{"formula": "Tb3CuSiSe7", "space_group": "P6_3", "property": "point defect", "of": {"defect": "Se vacancy", "site": ["Se", "6c", 0.1017, 0.5794, 0.7425]}, "method": {"name": "DD-RSH-CAM supercell at one k-point, with the atoms held where r²SCAN left them after a search in PBEsol, and corrected for its size", "program": "VASP 6.6.1, with our DFT code for the band gap and the permittivities, and pydefect 0.10.1 for the correction", "known_error": "Seven anion vacancies' levels were 0.2 eV from measured ones on average."}, "notes": ["Only the nearest neighbours are listed, so longer bonds may be left out.", "The remaining notes are on the crystal's structure and ground state.", "Tb is calculated as trivalent, with its 4f electrons held in the core, so their moment and levels are left out. Its PAW file is pslibrary's, regenerated with an added f projector that was set by agreement with VASP.", "r²SCAN puts Cu's and Ag's filled d levels too high, so such a compound's gap is typically 0.6 to 1.1 eV too narrow, and can close."], "caution": "Some of these results are doubtful; see the notes after them.", "values": {"host_band_gap_eV": 2.55, "stable_charges": [2, 0], "further_charges_may_be_stable": true, "transition_levels": [{"charges": "+2/0", "above_valence_band_eV": 1.19, "below_conduction_band_eV": 1.36}]}, "structure": {"cell": {"a": 10.329, "c": 6.017}, "sites": [["Tb", "6c", 0.1328, 0.3562, 0], ["Cu", "2a", 0, 0, 0.452], ["Si", "2b", "1/3", "2/3", 0.5903], ["Se", "2b", "1/3", "2/3", 0.2162], ["Se", "6c", 0.0985, 0.2595, 0.468], ["Se", "6c", 0.1017, 0.5794, 0.7425]], "relaxed_in": "r²SCAN", "starting_structure": "a calculated one from the Materials Project"}, "ground_state": {"method": "r²SCAN", "program": "our DFT code", "energy_above_hull_meV_per_atom": 0, "magnetic_order_without_4f_moments": "none"}, "notes_on_the_results": {"notes": ["Charges from +2 to 0 were calculated, in a supercell of 48 atoms whose images lie 10.3 Å apart. There, at one mean-value k-point, away from Γ, VASP relaxed eight defect structures with PBEsol, and then, with r²SCAN, the best at each charge that the defect held. A relaxation stops, often at its first step in the second functional, once it is predicted to gain under 4 meV more in the first or 8 meV in the second, and that gain is counted. One that runs out of steps may have up to 50 meV left. The size correction (after Kumagai and Oba) uses a static permittivity of 15.8 to 17.4 by axis. Of three sites it is on the one that is lowest at a charge of +2, by 0.69 and 0.71 eV in PBEsol. Its other charges were started only there, and on another site its levels may differ.", "VASP then ran DD-RSH-CAM on three of the defect's structures and on the perfect cell, with the atoms held. Those are the states that were stable in r²SCAN or might become so, and the hybrid hasn't tested any other charge. The valence-band top is the perfect cell's highest level, moved by r²SCAN's step from its k-point to the true top, and the gap of 2.6 eV is DD-RSH-CAM's by our DFT code. The 4f electrons of Tb are held in the core, so any band edge, level or trapping that they would bring is left out. DD-RSH-CAM's share of exact exchange falls from 100% at short range to 12% at long range, which is the inverse of the crystal's electronic permittivity, and is half way between at 0.4 Å. In our tests DD-RSH-CAM gives Cu₂O its measured gap, but makes those of CuCl, CuBr and CuI 0.5 to 0.8 eV too wide.", "As the Fermi level rises through the gap, the defect's charge goes from +2 to 0. (+2/0) lies 1.19 eV above the valence-band top and 1.36 eV below the conduction-band bottom. It takes more than one electron at once (negative U), and there the charge +1 lies 0.34 eV higher. No negative state was found to be stable in the gap.", "Counting from the valence-band top, the study from r²SCAN's energies, in HSE06's gap of 2.4 eV, has (+2/0) at 0.89 eV. That puts (+2/0) 1.47 eV below HSE06's conduction-band bottom.", "At a charge of +2, one Si atom nearby moves 1.2 Å away from the site, and then has 4 Se at 2.23 to 2.41 Å. At a charge of 0, its nearest Si (at first 2.28 Å away) moves about 0.35 Å inwards.", "No run was made at a negative charge, since the search stops where PBEsol shows no level of the defect's own for more electrons, so such a state isn't ruled out."]}, "run_times": {"this_property": ["Our DFT code, r²SCAN DFPT permittivity and Born charges with their ground state (24 atoms, 45 k-points, 288-point k-mesh for the field's response in a reduced basis): 11 min on 16 vCPUs (AMD EPYC).", "Our DFT code, RPA@r²SCAN dielectric matrix at one q-point with its ground state (24 atoms, 2 k-points, 2,319 empty bands, 100 eV screening cutoff): 6.6 min on 16 vCPUs (Intel Xeon).", "Our DFT code, DD-RSH-CAM single point (24 atoms, 36 k-points): 6.0 min on 32 vCPUs (Intel Xeon).", "Our DFT code, DD-RSH-CAM's screened stand-in single point with band energies (24 atoms, 36 k-points, bands at 2 k-points): 4.9 min on 32 vCPUs (Intel Xeon).", "Our DFT code, r²SCAN single point (24 atoms, 36 k-points): 37 s on 4 vCPUs (Intel Xeon).", "Our DFT code, HSE06 single point with band energies (24 atoms, 36 k-points, bands at 2 k-points): 7.5 min on 32 vCPUs (Intel Xeon).", "Our DFT code, r²SCAN single point with band energies (24 atoms, 45 k-points, bands at 4 k-points): 41 s on 4 vCPUs (Intel Xeon).", "Our DFT code, r²SCAN DFPT Γ-point phonons, permittivity and Born charges with their ground state (24 atoms, 45 k-points, 288-point k-mesh for the field's response in a reduced basis): 69 min on 16 vCPUs (AMD EPYC).", "pydefect, finite-size charge corrections, 10 runs: 2 to 3 s each on 4 vCPUs (AMD EPYC), summing to 27 s.", "Its runs, timed or not, include those on the perfect crystal, and the semilocal search for the defect's structures."]}}